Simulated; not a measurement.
{"title": "Solution and diffusion of O in amorphous Mo₃₆Si₁₈N₄₆", "host": "amorphous Mo₃₆Si₁₈N₄₆", "guest": "O", "method": "Plane-wave PAW DFT in VASP 6.6.1, as means over periodic cells of 100 to 120 atoms that learned potentials quenched. The learned potential PET-MAD-S 1.6 mapped the guest's sites and hops. r²SCAN chose among them, and relaxed the lowest site and the highest saddle. PBEsol and RPBE are single points on those structures, scaled to their own volumes of the host, and may themselves prefer others. The searches, relaxations and vibrations used 400 eV, the k-point (¼, ¼, ¼), Gaussian smearing of 0.15 eV and, for most elements, cheaper PAW files. The final single points used 500 eV, a shifted 2×2×2 mesh and smearing of 0.1 eV, extrapolated to none, with the files N_GW_new, O_GW_new, Si, Mo_sv. Atoms were moved without spin. r²SCAN's final run was repeated from starting moments for the glass alone, and for another structure if that or a rough test of its own gained over 0.01 eV. The lower counts, and the other methods have no spin. r²SCAN favours moments, so a few μB in a cell needn't mean that the real glass is magnetic. The potential's own forces on the glass alone were subtracted from it, and we added weak springs against the glass's rearrangements, which it puts too low. Sites and tops were ranked by DFT's single points, less the potential's estimate of their further relaxation, and it also chose the steps of DFT's relaxations. The highest saddle was converged on DFT's forces, has a negative curvature along its mode, and was relaxed to both sides. The energies of the other sites and tops are r²SCAN's single points at structures that the potential relaxed, and so are too high, and can lie over the converged saddle. The chain's neighbours and jumps are all the potential's, and its sample of places is spread evenly over the potential's ranking.", "lab_check": "This sort of case hasn't been checked against measurements. For H in metallic glasses, the same calculation mostly gave barriers that were too high, by 30 to 80%, and too low a D.", "known_errors": "Six cells with H, O or F were repeated in r²SCAN in four ways: on a 3×3×3 mesh, at 600 eV with more exact PAW files, relaxed on the final settings, and in a second program (our DFT code). The activation energy of diffusion moved by at most 0.08 eV or 6%, and the solution energy by at most 0.03 eV or 14% for H, and 0.11 eV or 3% for O and F. The search can err by more. A harder map, from another seed, changed neither energy in three cells with H. In six with O or F it left the solution energy alone, and changed the activation energy by −7 to +3%, or once by −13% through a fall of the glass's own. In three with Cl it moved the solution energy by −0.9 to +0.2 eV (up to 70%), and the activation energy by −8 to +39%. Relaxing four more sites in DFT gave a lower total energy in 2 of 12 cells with O or F, by 8 and 24% of the activation energy, perhaps through falls of the glass's own. No other guest had these tests. They came before a further search, with the guest in each host atom's place, which a cell names if it had it. Between the cells of one glass, the activation energy of diffusion has a standard deviation of about 15%. The solution energy's is 0.06 eV for H in alloys and 0.2 eV in nitrides and carbides (of a typical 0.4 eV), 0.2 to 0.3 eV for N, O and F (about 10%), 0.3 to 0.4 eV for B, C and Cl (35 to 50%), and 0.2, 0.45 and 0.7 eV for He, S and Ar (about 20%). Br's is 0.7 eV, as large as its typical value. A smaller difference between two hosts may be chance.", "the_host": {"cells": "3 periodic cells with no surface, chosen from four or five for a low energy and no strong Bragg peak, though so small a cell can be partly ordered or demixed. Learned potentials quenched them from the melt (NEP89, under 1 GPa, at about 90, 100 and 400 K/ps), with springs to keep hot anions from pairing. The learned PET-MAD-S 1.6 annealed each briefly and kept whichever of 400 or more local disturbances, swaps of unlike atoms among them, lowered it, and r²SCAN relaxed it to about zero stress, in our DFT code, which also gave its density and modulus. Such a glass can still settle further, and a deposited film can be more porous, less pure or crystalline.", "atoms_in_a_cell": {"Mo": 40, "N": 52, "Si": 20}, "density_g_cm3": 6.6, "rough_bulk_modulus_GPa": 210.0, "N_within_2.2_Å_of_a_Si_by_cell": [3.2, 3.4, 3.4]}, "definitions": "The guest is one added, neutral atom in a cell of fixed size. No atom is taken out, so a slow reaction with the film could end lower. Its solution energy is that of the lowest site found, over the glass and one atom's share of triplet O₂ gas, in the same method. The activation energy of permeation is that of the highest saddle on the lowest chain of hops found that repeats without end, in whichever direction is easiest, from the same zero, and can be negative. That of diffusion is the difference of the two. Both are for a dilute guest that has found the lowest site, with no pores, surfaces or other guests, and none of the three includes vibrations. A chain restores the glass once in each period, so any easier way that leaves it changed, as by trading places with its atoms, is missed. Sites at which the potential shows that the glass has had a fall of its own aren't used. Where DFT still finds that the glass's moves at the site or the saddle lower it without the guest, that energy counts from the lower glass. The guest's own damage can hide such a fall, and none is taken out of the total energies of the chain and the other places. Vibrations are the guest's own, harmonic, with the host held, and at the saddle the two highest count. All three can be real there, since the unstable mode also moves the host. A zero-point term is to be added to its energy. D can be off by several orders of magnitude, and by most when cold. It's the chain's mean squared jump times the quantum harmonic rate from the lowest site over the highest saddle, with no tunnelling, no other sites filled and no other saddles. Its mean over the cells is geometric. A partial volume comes from the rise in pressure and the host's rough bulk modulus, and so does the estimated change at a relaxed volume, which isn't included in any value. Neighbours are at most 15% farther than the nearest atom, or 28% once each distance is divided by the sum of the two covalent radii. atoms_near gives the x, y and z from the guest, in Å, of the atoms within 3.4 Å. Charges are Bader's.", "means_over_the_cells": {"solution_energy_eV": {"r²SCAN": -3.53, "PBEsol": -3.28, "RPBE": -2.84}, "activation_energy_of_permeation_eV": {"r²SCAN": -0.44, "PBEsol": -0.3, "RPBE": 0.09}, "activation_energy_of_diffusion_eV": {"r²SCAN": 3.09, "PBEsol": 2.99, "RPBE": 2.93}, "zero-point_terms_eV": {"r²SCAN": {"solution_energy": 0.05, "activation_energy_of_permeation": 0.03, "activation_energy_of_diffusion": -0.02}}, "log10_of_D_in_m²_per_s": {"25 °C": {"r²SCAN": -59.0, "PBEsol": -57.2, "RPBE": -56.3, "spread": 2.7}, "100 °C": {"r²SCAN": -48.5, "PBEsol": -47.1, "RPBE": -46.4, "spread": 2.2}, "400 °C": {"r²SCAN": -29.9, "PBEsol": -29.1, "RPBE": -28.7, "spread": 1.2}}, "log10_of_the_ideal_gas's_pressure_in_bar_that_half_fills_the_lowest_site": {"25 °C": {"r²SCAN": -108.8, "PBEsol": -100.5, "RPBE": -85.6, "spread": 23.2}, "100 °C": {"r²SCAN": -85.0, "PBEsol": -78.4, "RPBE": -66.4, "spread": 18.6}, "400 °C": {"r²SCAN": -42.9, "PBEsol": -39.2, "RPBE": -32.6, "spread": 10.3}}}, "methods_agree_on_the_sign_of": {"solution_energy": true, "activation_energy_of_permeation": false}, "methods'_spread_as_a_%_of_the_activation_energy_of_diffusion": 5, "by_cell": {"cell 1": {"search": "On the potential, 220 starts, 100 shakes of the lower sites and 587 rough paths gave sites at 136 places over 1 Å apart, and 47 saddles. No saddles were found to join 30 of the paths that were refined, which count by their highest points. In its further search for the lowest site, 1481 starts had the guest in a host atom's place, and that atom in a hole beside it.", "solution_energy_eV": {"r²SCAN": -3.58, "PBEsol": -3.43, "RPBE": -3.02}, "activation_energy_of_permeation_eV": {"r²SCAN": -0.31, "PBEsol": -0.19, "RPBE": 0.16}, "activation_energy_of_diffusion_eV": {"r²SCAN": 3.27, "PBEsol": 3.24, "RPBE": 3.18}, "r²SCAN": {"lowest_site": {"neighbours_Å": "Si 1.67, Mo 2.14, Mo 2.16, Mo 2.46", "charge_e": -1.44, "cell's_moment_μB": {"with_the_guest": 0.44, "glass_alone": 0.85}, "wavenumbers_per_cm": "355, 411, 730", "partial_volume_Å³": 8.4, "estimated_change_at_a_relaxed_volume_eV": -0.05, "host's_largest_move_Å": "N 3.20", "without_the_guest": "the glass relaxes to another state, at +0.87 eV on the searches' settings, and with only some of those moves to one at -0.03", "atoms_near": "Si 0.47 1.30 -0.94; Mo -2.03 -0.41 0.53; Mo -0.24 -2.08 -0.51; Mo 1.72 0.35 1.72; N 1.56 1.98 0.23; N -1.06 -2.03 1.43; N 2.75 -0.68 0.06; N -2.05 1.68 1.07; N -0.82 2.45 -1.30; N 1.13 1.03 -2.48; N 1.30 -1.96 -1.76; Si -1.54 -0.97 -2.38; N 0.31 -0.14 3.20; Mo -1.17 1.29 2.89"}, "highest_saddle": {"neighbours_Å": "Mo 1.91, Mo 1.98, Mo 2.03, Mo 2.04", "charge_e": -1.18, "cell's_moment_μB": {"with_the_guest": 1.55, "glass_alone": 0.84}, "wavenumbers_per_cm": "360, 644, 794", "partial_volume_Å³": 13.9, "estimated_change_at_a_relaxed_volume_eV": -0.1, "host's_largest_move_Å": "N 0.78", "without_the_guest": "the glass relaxes to another state, at -0.27 eV on the searches' settings", "atoms_near": "Mo 0.36 1.83 -0.44; Mo -0.51 -1.07 -1.59; Mo -0.88 -0.73 1.67; Mo 1.73 -0.57 0.91; N -0.43 -2.22 0.09; N -0.76 1.51 1.78; N 1.81 1.51 1.14; N -1.57 2.17 -1.07; N 1.01 -0.17 2.79; N 2.80 -1.22 -1.00; Si 1.97 -0.80 -2.45; Si 0.68 1.57 2.82; N 1.77 2.19 -1.81; N -2.71 -1.40 1.43"}, "total_energies_over_the_lowest_site's_on_the_searches'_settings_eV": {"an_even_sample_of_the_places": [["3 Mo, 1 Si", 0.87], ["2 Mo, 1 Si", 2.26], ["3 Mo, 1 Si", 2.09], ["2 Mo, 1 Si", 2.94], ["3 Mo, 1 Si", 2.44], ["4 Mo", 3.24], ["3 Mo, 1 Si", 4.18], ["1 Mo, 1 N, 1 Si", 4.35], ["2 Mo, 1 N", 5.81], ["3 Mo, 1 N", 6.42]], "one_period_of_the_chain": [{"from": "4 Mo", "site_eV": 3.47, "jump_Å": 1.1, "through": "4 Mo", "converged_saddle_eV": 3.2}, {"from": "4 Mo", "site_eV": 3.66, "jump_Å": 1.2, "through": "4 Mo", "rough_path's_top_eV": 3.75}, {"from": "3 Mo, 1 Si", "site_eV": 2.39, "jump_Å": 0.3, "through": "3 Mo, 1 Si", "rough_path's_top_eV": 2.62}, {"from": "3 Mo, 1 Si", "site_eV": 1.88, "jump_Å": 0.1, "through": "3 Mo, 1 Si", "top_eV": 1.88}, {"from": "3 Mo, 1 Si", "site_eV": 1.74, "jump_Å": 1.6, "through": "3 Mo, 1 Si", "rough_path's_top_eV": 2.56}, {"from": "3 Mo, 1 Si", "site_eV": 2.09, "jump_Å": 0.3, "through": "2 Mo, 1 Si", "top_eV": 2.11}, {"from": "2 Mo, 1 Si", "site_eV": 1.96, "jump_Å": 0.0, "through": "2 Mo, 1 Si", "top_eV": 1.93}, {"from": "2 Mo, 1 Si", "site_eV": 1.89, "jump_Å": 0.1, "through": "2 Mo, 1 Si", "top_eV": 1.82}, {"from": "2 Mo, 1 Si", "site_eV": 1.78, "jump_Å": 0.3, "through": "2 Mo, 1 Si", "top_eV": 2.19}, {"from": "2 Mo, 1 Si", "site_eV": 1.91, "jump_Å": 0.8, "through": "2 Mo, 1 Si", "top_eV": 2.52}, {"from": "2 Mo, 1 Si", "site_eV": 2.25, "jump_Å": 1.3, "through": "1 Mo, 1 Si", "top_eV": 2.38}, {"from": "1 Mo, 2 Si", "site_eV": 0.64, "jump_Å": 1.8, "through": "1 Mo, 2 Si", "rough_path's_top_eV": 2.77}, {"from": "1 Mo, 2 Si", "site_eV": 2.79, "jump_Å": 0.5, "through": "1 Mo, 2 Si", "top_eV": 2.74}, {"from": "2 Si", "site_eV": 2.52, "jump_Å": 0.9, "through": "2 Si", "top_eV": 2.5}, {"from": "2 Si", "site_eV": 2.02, "jump_Å": 1.4, "through": "2 Si", "top_eV": 2.61}, {"from": "2 Mo, 1 Si", "site_eV": 1.05, "jump_Å": 0.6, "through": "2 Mo, 1 Si", "top_eV": 2.04}, {"from": "2 Mo, 1 Si", "site_eV": 0.89, "jump_Å": 0.7, "through": "1 Mo, 1 Si", "top_eV": 1.11}, {"from": "1 Mo, 2 Si", "site_eV": 0.52, "jump_Å": 0.0, "through": "1 Mo, 2 Si", "top_eV": 0.72}, {"from": "1 Mo, 2 Si", "site_eV": 0.54, "jump_Å": 3.1, "through": "4 Mo, 1 Si", "rough_path's_top_eV": 2.42}, {"from": "3 Mo", "site_eV": 1.74, "jump_Å": 0.8, "through": "3 Mo", "top_eV": 2.04}, {"from": "3 Mo", "site_eV": 1.74, "jump_Å": 0.0, "through": "3 Mo", "top_eV": 1.82}, {"from": "3 Mo", "site_eV": 1.92, "jump_Å": 0.0, "through": "3 Mo", "top_eV": 1.95}, {"from": "3 Mo", "site_eV": 1.88, "jump_Å": 1.0, "through": "4 Mo", "top_eV": 3.33}]}}}, "cell 2": {"search": "On the potential, 220 starts, 100 shakes of the lower sites and 408 rough paths gave sites at 140 places over 1 Å apart, and 49 saddles. No saddles were found to join 26 of the paths that were refined, which count by their highest points. In its further search for the lowest site, 1451 starts had the guest in a host atom's place, and that atom in a hole beside it.", "solution_energy_eV": {"r²SCAN": -3.6, "PBEsol": -3.5, "RPBE": -2.82}, "activation_energy_of_permeation_eV": {"r²SCAN": -0.25, "PBEsol": -0.28, "RPBE": 0.36}, "activation_energy_of_diffusion_eV": {"r²SCAN": 3.34, "PBEsol": 3.22, "RPBE": 3.19}, "r²SCAN": {"lowest_site": {"neighbours_Å": "Si 1.62, Si 1.64", "charge_e": -1.65, "cell's_moment_μB": {"with_the_guest": 1.3, "glass_alone": 0.0}, "wavenumbers_per_cm": "255, 493, 926", "partial_volume_Å³": 2.3, "estimated_change_at_a_relaxed_volume_eV": 0.0, "host's_largest_move_Å": "N 3.73", "without_the_guest": "the glass relaxes to another state, at +1.36 eV on the searches' settings", "atoms_near": "Si 1.55 -0.06 0.49; Si -1.34 -0.70 0.63; N -2.01 -1.28 -0.93; N -0.86 -2.31 0.95; N 1.96 1.46 1.18; N 2.59 -0.45 -0.85; N -2.00 0.31 1.88; N 1.85 -1.22 1.72; Mo -0.34 -2.64 -1.10; N 1.32 1.80 -1.92; N -1.58 0.98 -2.57; Si 0.02 1.39 -2.97; Si -2.03 -0.65 -2.58; N 1.39 -3.08 -0.22"}, "highest_saddle": {"neighbours_Å": "Si 1.77, Mo 2.04, Mo 2.14, Mo 2.37, Mo 2.51, Mo 2.61", "charge_e": -1.36, "cell's_moment_μB": {"with_the_guest": 0.0, "glass_alone": 0.0}, "wavenumbers_per_cm": "140i, 477, 627", "partial_volume_Å³": 5.9, "estimated_change_at_a_relaxed_volume_eV": -0.02, "host's_largest_move_Å": "Mo 0.49", "without_the_guest": "the glass relaxes back", "atoms_near": "Si 1.67 0.36 0.47; Mo -1.15 1.01 1.34; Mo 0.97 -0.81 -1.73; N -0.33 -2.15 -0.92; Mo -0.76 1.58 -1.60; N 1.30 1.62 -1.19; N 0.86 1.55 1.61; N -0.43 -0.75 2.35; Mo 0.81 -2.10 1.12; N -2.37 0.97 -0.33; Mo -2.08 -0.99 -1.22; N -0.77 -0.14 -2.66; Mo 0.68 3.20 0.37"}, "total_energies_over_the_lowest_site's_on_the_searches'_settings_eV": {"an_even_sample_of_the_places": [["4 Mo", 1.34], ["3 Mo, 1 Si", 1.25], ["3 Mo", 2.6], ["3 Mo, 1 Si", 2.12], ["4 Mo", 2.95], ["4 Mo, 1 N", 3.74], ["2 Mo, 1 N", 3.5], ["1 N, 1 Si", 4.09], ["1 Mo, 1 N, 1 Si", 4.26], ["3 Mo, 1 N", 5.61]], "one_period_of_the_chain": [{"from": "4 Mo", "site_eV": 2.68, "jump_Å": 2.6, "through": "4 Mo, 1 Si", "converged_saddle_eV": 3.19}, {"from": "3 Mo, 1 Si", "site_eV": 1.67, "jump_Å": 1.2, "through": "4 Mo, 1 Si", "top_eV": 1.88}, {"from": "3 Mo, 1 Si", "site_eV": 1.12, "jump_Å": 2.2, "through": "3 Mo", "top_eV": 2.55}, {"from": "3 Mo, 1 Si", "site_eV": 1.59, "jump_Å": 1.4, "through": "2 Mo, 1 Si", "rough_path's_top_eV": 3.15}, {"from": "1 Mo, 2 Si", "site_eV": 3.01, "jump_Å": 1.9, "through": "1 Mo, 1 Si", "top_eV": 3.36}, {"from": "1 Mo, 1 Si", "site_eV": 3.04, "jump_Å": 1.3, "through": "1 Mo, 1 Si", "top_eV": 3.04}, {"from": "2 Mo, 1 Si", "site_eV": 1.71, "jump_Å": 0.0, "through": "2 Mo, 1 Si", "top_eV": 1.12}, {"from": "2 Mo, 1 Si", "site_eV": 0.8, "jump_Å": 2.6, "through": "2 Mo", "top_eV": 3.08}, {"from": "4 Mo", "site_eV": 1.9, "jump_Å": 2.4, "through": "3 Mo, 1 Si", "top_eV": 3.11}, {"from": "3 Mo, 1 Si", "site_eV": 2.24, "jump_Å": 1.0, "through": "3 Mo, 1 Si", "top_eV": 2.75}, {"from": "3 Mo", "site_eV": 2.52, "jump_Å": 1.3, "through": "4 Mo, 1 N", "top_eV": 2.76}, {"from": "4 Mo, 1 N", "site_eV": 2.77, "jump_Å": 1.0, "through": "4 Mo, 1 N", "top_eV": 3.2}]}}}, "cell 3": {"search": "On the potential, 220 starts, 100 shakes of the lower sites and 455 rough paths gave sites at 119 places over 1 Å apart, and 86 saddles. No saddles were found to join 13 of the paths that were refined, which count by their highest points. In its further search for the lowest site, 1488 starts had the guest in a host atom's place, and that atom in a hole beside it.", "solution_energy_eV": {"r²SCAN": -3.41, "PBEsol": -2.92, "RPBE": -2.68}, "activation_energy_of_permeation_eV": {"r²SCAN": -0.74, "PBEsol": -0.43, "RPBE": -0.25}, "activation_energy_of_diffusion_eV": {"r²SCAN": 2.67, "PBEsol": 2.5, "RPBE": 2.43}, "r²SCAN": {"lowest_site": {"neighbours_Å": "Si 1.65, Mo 2.03, Mo 2.08", "charge_e": -1.44, "cell's_moment_μB": {"with_the_guest": 1.91, "glass_alone": 2.0}, "wavenumbers_per_cm": "369, 482, 782", "partial_volume_Å³": 13.4, "estimated_change_at_a_relaxed_volume_eV": -0.1, "host's_largest_move_Å": "Mo 0.64", "without_the_guest": "the glass relaxes to another state, at +0.05 eV on the searches' settings", "atoms_near": "Si 1.50 0.48 -0.49; Mo -1.57 0.84 0.97; Mo -0.13 -1.55 1.38; Si -0.31 -0.09 -2.49; N -0.63 -1.71 -1.77; N 1.48 -0.22 -2.10; N -0.18 1.64 -2.04; N 1.70 1.99 0.46; N 2.77 -0.31 0.34; Si 0.68 -2.54 -1.06; Mo 2.17 0.71 2.32; N -2.77 1.71 -0.40; Mo 0.01 -0.50 3.27; N -2.15 0.06 -2.60"}, "highest_saddle": {"neighbours_Å": "Si 1.61, Mo 1.89", "charge_e": -1.36, "cell's_moment_μB": {"with_the_guest": 1.68, "glass_alone": 2.0}, "wavenumbers_per_cm": "111i, 486, 907", "partial_volume_Å³": 12.4, "estimated_change_at_a_relaxed_volume_eV": -0.09, "host's_largest_move_Å": "Si 0.39", "without_the_guest": "the glass relaxes back", "atoms_near": "Si 1.27 0.89 -0.42; Mo -1.30 0.29 1.34; N 0.97 0.12 -1.99; N -2.40 -0.48 -0.69; N 2.37 0.41 0.86; N 0.21 1.29 2.40; Mo -2.27 1.58 -0.77; N 1.31 2.60 -0.06; N -0.44 -2.44 -1.76; Mo 2.29 -1.60 1.35; Si -1.91 -1.56 -1.97; Mo -0.49 2.91 1.29; Si 0.10 -0.89 3.10; Mo 1.30 -1.94 -2.34; N 2.70 -1.78 -0.86"}, "total_energies_over_the_lowest_site's_on_the_searches'_settings_eV": {"an_even_sample_of_the_places": [["3 Mo, 1 Si", 0.77], ["3 Mo, 1 Si", 1.34], ["4 Mo", 1.62], ["5 Mo", 2.15], ["3 Mo, 1 Si", 2.26], ["3 Mo", 2.67], ["2 Mo, 2 Si", 3.57], ["1 Mo, 2 Si", 3.96], ["1 Mo, 1 N, 1 Si", 5.06], ["1 Mo, 1 N, 1 Si", 5.93]], "one_period_of_the_chain": [{"from": "2 Mo, 1 Si", "site_eV": 1.63, "jump_Å": 2.5, "through": "1 Mo, 1 Si", "converged_saddle_eV": 2.67}, {"from": "3 Mo, 1 Si", "site_eV": 1.35, "jump_Å": 2.0, "through": "3 Mo, 1 Si", "top_eV": 2.29}, {"from": "5 Mo", "site_eV": 1.46, "jump_Å": 2.7, "through": "4 Mo", "top_eV": 2.83}, {"from": "3 Mo", "site_eV": 1.53, "jump_Å": 0.6, "through": "4 Mo", "top_eV": 1.6}, {"from": "4 Mo", "site_eV": 1.54, "jump_Å": 0.5, "saddle": "none on the potential"}, {"from": "4 Mo, 1 N", "site_eV": 1.31, "jump_Å": 0.3, "through": "4 Mo, 1 N", "top_eV": 1.57}, {"from": "4 Mo, 1 N", "site_eV": 1.49, "jump_Å": 2.9, "through": "2 Mo, 1 N", "top_eV": 2.96}, {"from": "2 Mo, 1 Si", "site_eV": 1.94, "jump_Å": 0.1, "through": "2 Mo, 1 Si", "top_eV": 1.89}, {"from": "2 Mo, 1 Si", "site_eV": 1.29, "jump_Å": 0.0, "through": "2 Mo, 1 Si", "top_eV": 2.02}, {"from": "2 Mo, 1 Si", "site_eV": 1.72, "jump_Å": 0.1, "through": "2 Mo, 1 Si", "top_eV": 1.7}, {"from": "2 Mo, 1 Si", "site_eV": 1.44, "jump_Å": 1.8, "through": "2 Mo", "top_eV": 2.18}, {"from": "2 Mo, 1 Si", "site_eV": 1.45, "jump_Å": 1.9, "through": "1 Mo", "top_eV": 2.09}, {"from": "3 Mo", "site_eV": 0.87, "jump_Å": 1.7, "through": "4 Mo", "rough_path's_top_eV": 2.17}, {"from": "4 Mo", "site_eV": 1.62, "jump_Å": 0.1, "through": "4 Mo", "top_eV": 1.9}, {"from": "4 Mo", "site_eV": 1.85, "jump_Å": 1.6, "through": "3 Mo", "top_eV": 2.6}, {"from": "3 Mo, 1 Si", "site_eV": 1.63, "jump_Å": 0.1, "through": "3 Mo, 1 Si", "top_eV": 2.31}, {"from": "3 Mo, 1 Si", "site_eV": 1.43, "jump_Å": 1.7, "through": "1 Mo, 1 Si", "top_eV": 2.45}, {"from": "3 Mo, 1 Si", "site_eV": 2.04, "jump_Å": 0.1, "through": "3 Mo, 1 Si", "top_eV": 2.75}, {"from": "3 Mo, 1 Si", "site_eV": 2.0, "jump_Å": 0.7, "through": "3 Mo, 1 Si", "top_eV": 2.14}]}}}}, "doubts": ["Some of these results are doubtful; see the notes after them."], "notes_on_the_results": {"doubts": ["In cell 1, some or all of the glass's moves at the highest saddle lead, without the guest, to a state 0.20 eV lower in r²SCAN. That energy counts from the lower glass, and the values that rest on it are unsure by as much.", "In cell 1, at the lowest site one of the host's N atoms has moved 3.2 Å, to another place. The search can miss lower sites of that sort, and the way to this one wasn't calculated.", "In cell 2, at the lowest site one of the host's N atoms has moved 3.7 Å, to another place. The search can miss lower sites of that sort, and the way to this one wasn't calculated."]}, "run_times": ["r²SCAN relaxation of the glass alone, in VASP, 3 runs (112 atoms): 376 to 695 s each on 16 vCPUs (AMD EPYC, Intel Xeon).", "a map of the guest's sites and hops on the learned potential PET-MAD-S 1.6, 3 runs (113 atoms): 4,461 to 5,346 s each on 32 vCPUs (AMD EPYC).", "r²SCAN single points, relaxations and vibrations at the guest's sites, in VASP, 7 runs (113 atoms): 519 to 3,233 s each on 32 vCPUs (AMD EPYC, Intel Xeon).", "final r²SCAN single point without spin, in VASP, 14 runs (112 to 113 atoms): 856 to 1,440 s each on 32 vCPUs (AMD EPYC, Intel Xeon).", "final r²SCAN single point with spin, in VASP, 13 runs (112 to 113 atoms): 1,679 to 2,850 s each on 32 vCPUs (AMD EPYC, Intel Xeon).", "r²SCAN single points with and without spin, in VASP, 11 runs (112 to 113 atoms): 446 to 1,056 s each on 16 vCPUs (AMD EPYC, Intel Xeon).", "final PBEsol single point without spin, in VASP, 14 runs (112 to 113 atoms): 289 to 500 s each on 32 vCPUs (AMD EPYC, Intel Xeon).", "final RPBE single point without spin, in VASP, 14 runs (112 to 113 atoms): 373 to 526 s each on 32 vCPUs (AMD EPYC, Intel Xeon).", "r²SCAN relaxation of the glass with its guest taken out, in VASP, 24 runs (112 atoms): 461 to 2,152 s each on 16 vCPUs (AMD EPYC, Intel Xeon).", "r²SCAN single points, saddles and vibrations along the guest's chains of hops, in VASP, 3 runs (113 atoms): 6,481 to 13,252 s each on 32 vCPUs (AMD EPYC, Intel Xeon).", "the guest in the host's atoms' places, on the learned potential PET-MAD-S 1.6, 3 runs (113 atoms): 3,040 to 6,061 s each on 32 vCPUs (AMD EPYC, Intel Xeon).", "r²SCAN single points of the guest's gas or crystal, in VASP (2 atoms): 526 s on 16 vCPUs (AMD EPYC).", "PBEsol single points of the guest's gas or crystal, in VASP (2 atoms): 488 s on 16 vCPUs (AMD EPYC).", "RPBE single points of the guest's gas or crystal, in VASP (2 atoms): 416 s on 16 vCPUs (AMD EPYC)."]}